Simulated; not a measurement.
{"material": "Ca(111) on KBr(001) (rock salt structure)", "family": "metal films on oxides and halides", "design": {"metal": "Ca(111)", "substrate": "KBr(001)"}, "interface": "Ca(111) on KBr(001) (rock salt structure)", "metal_structure": "fcc", "model": "A clean film on a clean face, at 0 K. It is strained to a common cell with at least six of its atoms to a layer, and never to a smaller one or a multiple of that, even where the two lattices match, so it usually meets the face at many different sites. The work of adhesion is the work to part them, or twice the metal's surface energy if that is less. The contact angle follows from it by the Young–Dupré equation.", "method": "r²SCAN+rVV10 with PAW, in the DFT code. The learned potential PET-MAD searched for the face's reconstruction and the film's placing, and DFT relaxed the lowest that it found, with the ceramic's lower half held and the film's outer layers rigid. There is no dipole correction. Each material's crystal, the ceramic's surface energy and the metal's were calculated once beforehand, and aren't among this design's timed runs. The crystals are from the DFT code, and a surface energy whose method isn't given above is from the DFT code.", "check_against_measurements": {"summary": "The work of adhesion was compared with published wetting, mostly read at second hand (Harding 1970, Ogino 1973, Li 1992, Gladkikh 2015, and others). Nearly all is of liquid drops, whose works were divided by 0.78, the median ratio of the liquids' measured tensions to the calculated surface energies. On 46 pairs, changes were 0.73 J/m² off, against 0.84 for predicting none, but changes of substrate alone were no better than predicting none, and Fe, Co and Ni on silica came out about 1 J/m² too low. So the least change is supported only for a change of metal. A single contact angle, fitted to all pairs, does better, at 0.60. Pairs that reacted in the laboratory were left out, though some are allowed here, such as Ti on MgO. The angle was not scored, and the height and the barrier are unchecked. Three pairs that were found later, on Y₂O₃ and BaTiO₃, were missed by 0.4 to 0.6 J/m², and leave those figures nearly as they are. Only 16 of the listed crystals were compared, so the rest are unchecked, as are films of Sb, Bi and compounds.", "properties": {"work of adhesion": {"bar": "missed, with an error in a change of 0.73 J/m² where at most 0.45 was allowed, and 73% of signs right where 80% were needed", "least_change_taken_as_resolved": "0.8 J/m²"}}, "failed": {"a work of adhesion's change between two substrates": "an error in a change of 0.68 J/m², against a bar of 0.45 and 0.60 for predicting no change"}}, "warnings": ["A barrier below about 1 eV may be no barrier at all, since r²SCAN's Fermi level stops near its own conduction edge, which lies up to 0.8 eV below HSE06's."], "work_of_adhesion_J_per_m2": 0.24, "work_to_part_J_per_m2": 0.24, "work_to_part_before_sides_relax_J_per_m2": 0.31, "work_to_part_by_PET_MAD_J_per_m2": 0.14, "given_back_as_sides_relax_J_per_m2": {"film": 0.06, "ceramic": 0.01}, "contact_angle_degrees": 125, "metal_surface_energy_J_per_m2": 0.56, "ceramic_surface_energy_mean_of_both_faces_J_per_m2": 0.19, "first_layer_above_highest_ceramic_atom_angstrom": 3.39, "first_layer_to_nearest_ceramic_atom": {"Ca–Br": {"least_angstrom": 3.13, "mean_angstrom": 3.92, "film_atoms": 11, "film_atoms_near_the_least": 5, "near_means_within_angstrom": 0.35}, "Ca–K": {"least_angstrom": 4.01, "mean_angstrom": 4.15, "film_atoms": 11, "film_atoms_near_the_least": 9, "near_means_within_angstrom": 0.35}}, "in_the_top_angstrom_of_a_cell_of_the_bare_face": "1 Br and 1 K", "area_angstrom2": 149.5, "film_principal_strains": [0.0603, -0.038], "angle_as_laid_between_film_shortest_in_plane_bond_and_face_shortest_repeat_degrees": 12.5, "k_mesh": [4, 1, 1], "electron_barrier_with_HSE06_edges_eV": 0.8, "ceramic_HSE06_gap_on_its_mesh_eV": 5.69, "barrier_range_over_the_middle_atoms_eV": 0.26, "barrier_definition": "The bulk's HSE06 conduction edge, lined up on the electrostatic potential at the slab's middle atoms, less the slab's r²SCAN+rVV10 Fermi level. The range is the span of those atoms' line-ups. That span is between single sites of a thin, relaxed slab, and isn't the mean's error. In 173 test designs the innermost atoms alone moved the mean by at most about 0.25 eV.", "crystals": ["KBr is indexed in Fm-3m, with a = 6.537 Å, as DFT relaxed it. It started from the Crystallography Open Database's entry 9008650, which PET-MAD relaxed first."], "structure_relaxed_by_PET_MAD": {"cell_angstrom": [[4.622, 4.622, 0.0], [-18.488, 13.866, 0.0], [0.0, 0.0, 30.692]], "elements": ["Br", "Br", "Br", "Br", "Br", "Br", "Br", "K", "K", "K", "K", "K", "K", "K", "Br", "Br", "Br", "Br", "Br", "Br", "Br", "K", "K", "K", "K", "K", "K", "K", "Br", "Br", "Br", "Br", "Br", "Br", "Br", "K", "K", "K", "K", "K", "K", "K", "Ca", "Ca", "Ca", "Ca", "Ca", "Ca", "Ca", "Ca", "Ca", "Ca", "Ca", "Ca", "Ca", "Ca", "Ca", "Ca", "Ca", "Ca", "Ca", "Ca", "Ca", "Ca", "Ca", "Ca", "Ca", "Ca", "Ca", "Ca", "Ca", "Ca", "Ca", "Ca", "Ca", "Ca", "Ca", "Ca", "Ca", "Ca", "Ca", "Ca", "Ca", "Ca", "Ca", "Ca"], "positions_angstrom": [[-11.555, 16.173, 5.5], [-6.933, 11.551, 5.5], [-11.555, 11.551, 5.5], [-2.311, 6.929, 5.5], [-6.933, 6.929, 5.5], [-16.177, 16.173, 5.5], [-2.311, 2.307, 5.5], [-13.865, 13.861, 5.517], [-9.242, 9.239, 5.517], [-9.242, 13.861, 5.517], [-4.62, 4.617, 5.517], [-4.62, 9.239, 5.517], [-13.865, 18.483, 5.517], [0.002, 4.617, 5.517], [-13.866, 13.866, 8.8], [-9.244, 9.244, 8.8], [-9.244, 13.866, 8.8], [-4.622, 4.622, 8.8], [-4.622, 9.244, 8.8], [0.0, 0.0, 8.8], [0.0, 4.622, 8.8], [-11.555, 16.177, 8.8], [-6.933, 11.555, 8.8], [-11.555, 11.555, 8.8], [-2.311, 6.933, 8.8], [-6.933, 6.933, 8.8], [2.311, 2.311, 8.8], [-2.311, 2.311, 8.8], [-11.606, 16.116, 12.313], [-7.0, 11.535, 12.084], [-11.702, 11.578, 12.376], [-2.434, 6.886, 12.281], [-6.987, 6.835, 12.432], [2.249, 2.314, 12.089], [-2.506, 2.353, 12.568], [-13.974, 13.87, 12.0], [-9.317, 9.232, 12.029], [-9.307, 13.81, 12.013], [-4.746, 4.588, 11.977], [-4.735, 9.216, 12.026], [-18.545, 13.876, 12.053], [-0.095, 4.566, 12.034], [-1.024, 14.525, 15.908], [-1.899, 10.817, 15.417], [-3.852, 17.348, 15.853], [-4.76, 13.623, 16.057], [-11.501, 15.785, 15.367], [-7.589, 16.496, 15.392], [-14.404, 18.642, 16.048], [-10.694, 19.561, 15.753], [-17.185, 21.473, 15.482], [-13.518, 22.383, 15.984], [-16.46, 25.388, 15.366], [-3.773, 11.555, 18.853], [-0.053, 12.368, 18.73], [-6.829, 14.584, 18.851], [-2.968, 15.41, 18.936], [-9.746, 17.398, 18.681], [-6.014, 18.293, 18.711], [-12.607, 20.418, 18.929], [-8.84, 21.186, 18.834], [-15.673, 23.371, 18.763], [-16.463, 19.638, 18.879], [-19.417, 22.482, 18.595], [-2.049, 13.381, 21.989], [-2.889, 9.599, 21.989], [-4.99, 16.322, 21.989], [-5.831, 12.54, 21.989], [-7.932, 19.263, 21.989], [-8.772, 15.482, 21.989], [-10.873, 22.205, 21.989], [-11.713, 18.423, 21.989], [-13.814, 25.146, 21.989], [-14.655, 21.364, 21.989], [-17.596, 24.306, 21.989], [-0.508, 14.921, 25.192], [-1.349, 11.14, 25.192], [-3.45, 17.863, 25.192], [-4.29, 14.081, 25.192], [-11.013, 16.182, 25.192], [-7.231, 17.022, 25.192], [-13.954, 19.123, 25.192], [-10.173, 19.964, 25.192], [-16.896, 22.065, 25.192], [-13.114, 22.905, 25.192], [-16.055, 25.846, 25.192]]}, "structure_relaxed_by_DFT": {"cell_angstrom": [[4.622, 4.622, 0.0], [-18.488, 13.866, 0.0], [0.0, 0.0, 30.692]], "elements": ["Br", "Br", "Br", "Br", "Br", "Br", "Br", "K", "K", "K", "K", "K", "K", "K", "Br", "Br", "Br", "Br", "Br", "Br", "Br", "K", "K", "K", "K", "K", "K", "K", "Br", "Br", "Br", "Br", "Br", "Br", "Br", "K", "K", "K", "K", "K", "K", "K", "Ca", "Ca", "Ca", "Ca", "Ca", "Ca", "Ca", "Ca", "Ca", "Ca", "Ca", "Ca", "Ca", "Ca", "Ca", "Ca", "Ca", "Ca", "Ca", "Ca", "Ca", "Ca", "Ca", "Ca", "Ca", "Ca", "Ca", "Ca", "Ca", "Ca", "Ca", "Ca", "Ca", "Ca", "Ca", "Ca", "Ca", "Ca", "Ca", "Ca", "Ca", "Ca", "Ca", "Ca"], "positions_angstrom": [[-11.555, 16.173, 5.5], [-6.933, 11.551, 5.5], [-11.555, 11.551, 5.5], [-2.311, 6.929, 5.5], [-6.933, 6.929, 5.5], [-16.177, 16.173, 5.5], [-2.311, 2.307, 5.5], [-13.865, 13.861, 5.517], [-9.242, 9.239, 5.517], [-9.242, 13.861, 5.517], [-4.62, 4.617, 5.517], [-4.62, 9.239, 5.517], [-13.865, 18.483, 5.517], [0.002, 4.617, 5.517], [-13.866, 13.866, 8.8], [-9.244, 9.244, 8.8], [-9.244, 13.866, 8.8], [-4.622, 4.622, 8.8], [-4.622, 9.244, 8.8], [0.0, 0.0, 8.8], [0.0, 4.622, 8.8], [-11.555, 16.177, 8.8], [-6.933, 11.555, 8.8], [-11.555, 11.555, 8.8], [-2.311, 6.933, 8.8], [-6.933, 6.933, 8.8], [2.311, 2.311, 8.8], [-2.311, 2.311, 8.8], [-11.621, 16.1, 12.201], [-7.011, 11.532, 12.006], [-11.705, 11.564, 12.228], [-2.43, 6.888, 12.168], [-6.988, 6.842, 12.238], [2.245, 2.274, 12.036], [-2.49, 2.345, 12.269], [-13.987, 13.852, 11.998], [-9.323, 9.224, 12.069], [-9.311, 13.8, 12.018], [-4.746, 4.59, 11.968], [-4.738, 9.222, 12.033], [-18.573, 13.852, 12.071], [-0.08, 4.565, 12.054], [-0.978, 14.542, 15.926], [-1.887, 10.844, 15.335], [-3.815, 17.378, 15.854], [-4.717, 13.656, 16.074], [-11.47, 15.8, 15.311], [-7.557, 16.51, 15.328], [-14.352, 18.673, 16.061], [-10.656, 19.603, 15.715], [-17.133, 21.467, 15.365], [-13.486, 22.428, 16.013], [-16.444, 25.385, 15.3], [-3.717, 11.573, 18.877], [0.005, 12.387, 18.758], [-6.804, 14.623, 18.873], [-2.932, 15.444, 18.962], [-9.702, 17.429, 18.68], [-5.982, 18.335, 18.731], [-12.558, 20.438, 18.953], [-8.794, 21.201, 18.856], [-15.642, 23.411, 18.792], [-16.427, 19.683, 18.89], [-19.364, 22.514, 18.551], [-2.051, 13.37, 21.998], [-2.892, 9.589, 21.998], [-4.993, 16.312, 21.998], [-5.833, 12.53, 21.998], [-7.934, 19.253, 21.998], [-8.774, 15.471, 21.998], [-10.875, 22.194, 21.998], [-11.716, 18.413, 21.998], [-13.817, 25.136, 21.998], [-14.657, 21.354, 21.998], [-17.598, 24.295, 21.998], [-0.511, 14.911, 25.201], [-1.351, 11.129, 25.201], [-3.452, 17.852, 25.201], [-4.292, 14.071, 25.201], [-11.015, 16.172, 25.201], [-7.234, 17.012, 25.201], [-13.957, 19.113, 25.201], [-10.175, 19.953, 25.201], [-16.898, 22.054, 25.201], [-13.116, 22.895, 25.201], [-16.058, 25.836, 25.201]]}, "run_times": ["search of a film's placings with PET-MAD (86 atoms): 53 s on 16 vCPUs (AMD EPYC).", "r²SCAN+rVV10 relaxation of a slab, 5 runs (42 to 86 atoms): 38 to 230 s each on 16 vCPUs (AMD EPYC, Intel Xeon).", "r²SCAN+rVV10 relaxation of a joined cell (86 atoms): 47 s on 16 vCPUs (AMD EPYC).", "r²SCAN+rVV10 relaxation of a bare slab, 2 runs (42 atoms): 22 to 34 s each on 16 vCPUs (AMD EPYC, Intel Xeon).", "r²SCAN+rVV10 relaxation of a bare film in the DFT code, 2 runs (44 atoms): 29 to 82 s each on 16 vCPUs (AMD EPYC).", "r²SCAN+rVV10 single point of a crystal (2 atoms): 4 s on 16 vCPUs (AMD EPYC).", "HSE06 single point of a crystal (2 atoms): 8 s on 16 vCPUs (AMD EPYC).", "r²SCAN+rVV10 single point of a joined cell (86 atoms): 29 s on 16 vCPUs (AMD EPYC)."]}